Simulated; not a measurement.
{"series": "XPS lines: the dangling bonds of one stack, in a stack of nitrided SiO₂ on the polar faces of 4H-SiC", "what_changes": "its site. The atom with the hole differs too, as each member says", "about": "These values are gathered from the members' own records, and the series may have further members that aren't given here. A pair of members is compared in the methods that have both. The methods disagree on it if two put it in opposite orders, each by more than any stated margin, and it's otherwise too close to tell if one is within that margin. Signs are counted likewise. A percentage is null where the mean size is within the margin. Agreement between methods doesn't show that they're right.", "quantities": [{"quantity": "the change that the defect makes in an atom's C 1s binding energy, in eV, with the defect in charge 0", "methods_and_checks": ["XPS binding energies by ΔSCF in VASP 6.6.1, with plane waves to 420 eV and PAW potentials, in the screened hybrid HSE06, the meta-GGA r²SCAN and the GGA PBEsol, each self-consistent. A binding energy is the total energy with one core electron taken from one atom, less the ground state's, with the atoms held. The valence electrons relax about the hole. The hole is spherical and has no spin, and the other core electrons are frozen, so there are no multiplets, spin–orbit splittings, satellites or widths. The structures were relaxed beforehand in our DFT code's HSE06. The runs have the one k-point (¼, ¼, ¼). The electron leaves the cell, and the hole's periodic images are removed by this study's own solution of Komsa and Pasquarello's model, with the layers' calculated optical permittivities. That leaves a lone hole at its nearest interface, with the thick layer on each side going on for ever, and with any layer of under 8.5 Å between them as it is. No layer has free carriers. The defect has the lowest form that a search found near its site, from starts that were built by rule or proposed by learned potentials. It's named as it was built, and its bonds show what it became. Only a few of the added and near atoms have a hole. Most near ones were picked for a bond to an added atom or for the largest change of their potential in our DFT code, so they aren't typical. Each charge has the spin that a search for lower electronic states found in our DFT code, and keeps it with the hole. Of the charges that stayed at the defect, those given are up to three that HSE06 has lowest as the Fermi level crosses the gap of 4H-SiC, with the one at its top, and the neutral one of a bare O vacancy. None under −4 was tried, and those over +4 only for some impurities and added protons. The defect's own images are removed by that model too, with static permittivities, and its cell is lined up with the clean stack at the far atoms. Each binding energy is calculated as a difference from the same line in a gas, and put on an absolute scale by the measured C 1s at 290.91 eV in CH₄ (as given in Huang, J. Chem. Theory Comput., 20, 7990, 2024). A shift uses no measured value. The valence edge of 4H-SiC is its bulk's, at the layer's middle in the clean stack, in each functional's own bands, and a crystal's includes spin–orbit coupling. Its distance from this cell's last filled level is our DFT code's, with r²SCAN's for PBEsol. A measurement from the Fermi level is higher by that level's height over the edge. Against measurements, this study's HSE06 values (r²SCAN's at metals) were off on average by 0.32 eV (28.4%) in 55 shifts of atoms at interfaces or defects (with the right sign in 50 of the 51 of 0.3 eV or more), 0.33 eV (12.1%) in 16 shifts between layers (with the right sign in 16 of the 16 of 0.3 eV or more) and 0.42 eV (42% of a typical shift of 1 eV) in 38 lines counted from another element's or from a metal's Fermi level. Our marks are 25% with nine right signs in ten for each of the first two groups, and 0.5 eV for the third. By those, the first misses. Without GeO₂'s values, whose miss led us to change Ge's PAW file, the first group was 0.29 eV (26.6%) off, and the first misses. 49 more measured values have no calculated one. A measured peak's assignment to a bonding is itself often inferred, and some were measured on another shell, as Ga's and Ge's 3d. As a test of the frozen core, HSE06's shifts between gas molecules were set against all-electron ΔSCF in PySCF: C 1s was, on average over 6 shifts, 0.09 eV (2%) off, mostly too large. Each value is one atom's, in one small model, and atoms of one bonding differ by a few tenths of an eV in a glass. The core is frozen but for the hole."], "members": [{"member": "a dangling bond on C, backed by three Si (a C adatom over a second-layer C) (built at H182), 0.4 Å into the amorphous SiO₂ from interface 1: C152, 2.2 Å from the defect's centre, with bonds to four Si", "HSE06": 0.25, "r²SCAN": 0.26, "PBEsol": 0.3}, {"member": "a dangling bond on C, backed by three Si (a C adatom over a second-layer C) (built at H182), 0.4 Å into the amorphous SiO₂ from interface 1: C181, 0.0 Å from the defect's centre, with bonds to three Si", "HSE06": 0.03, "r²SCAN": -0.05}, {"member": "a dangling bond on Si, backed by three C (built at H183), 0.7 Å into the 4H-SiC from interface 1: C161, 1.9 Å from the defect's centre, with bonds to four Si", "HSE06": 0.04, "r²SCAN": 0.03, "PBEsol": 0.04}], "agreement": {"margin": 0.1, "all methods": {"on_each_member's_sign": {"agree": 1, "disagree": 0, "too_close_to_tell": 2}, "on_each_pair's_order": {"agree": 2, "disagree": 0, "too_close_to_tell": 1}}, "r²SCAN against HSE06": {"on_each_member's_sign": {"agree": 1, "disagree": 0, "too_close_to_tell": 2}, "on_each_pair's_order": {"agree": 2, "disagree": 0, "too_close_to_tell": 1}, "mean_difference": -0.0267, "mean_absolute_difference_as_percent_of_the_mean_size": 31.2, "mean_absolute_difference_in_changes_between_members_as_percent_of_their_mean_size": 40.9}, "PBEsol against HSE06": {"on_each_member's_sign": {"agree": 1, "disagree": 0, "too_close_to_tell": 1}, "on_each_pair's_order": {"agree": 1, "disagree": 0}, "mean_difference": 0.025, "mean_absolute_difference_as_percent_of_the_mean_size": 17.2, "mean_absolute_difference_in_changes_between_members_as_percent_of_their_mean_size": 23.8}}}, {"quantity": "the change that the defect makes in an atom's C 1s binding energy, in eV, with the defect in charge +1", "methods_and_checks": ["XPS binding energies by ΔSCF in VASP 6.6.1, with plane waves to 420 eV and PAW potentials, in the screened hybrid HSE06, the meta-GGA r²SCAN and the GGA PBEsol, each self-consistent. A binding energy is the total energy with one core electron taken from one atom, less the ground state's, with the atoms held. The valence electrons relax about the hole. The hole is spherical and has no spin, and the other core electrons are frozen, so there are no multiplets, spin–orbit splittings, satellites or widths. The structures were relaxed beforehand in our DFT code's HSE06. The runs have the one k-point (¼, ¼, ¼). The electron leaves the cell, and the hole's periodic images are removed by this study's own solution of Komsa and Pasquarello's model, with the layers' calculated optical permittivities. That leaves a lone hole at its nearest interface, with the thick layer on each side going on for ever, and with any layer of under 8.5 Å between them as it is. No layer has free carriers. The defect has the lowest form that a search found near its site, from starts that were built by rule or proposed by learned potentials. It's named as it was built, and its bonds show what it became. Only a few of the added and near atoms have a hole. Most near ones were picked for a bond to an added atom or for the largest change of their potential in our DFT code, so they aren't typical. Each charge has the spin that a search for lower electronic states found in our DFT code, and keeps it with the hole. Of the charges that stayed at the defect, those given are up to three that HSE06 has lowest as the Fermi level crosses the gap of 4H-SiC, with the one at its top, and the neutral one of a bare O vacancy. None under −4 was tried, and those over +4 only for some impurities and added protons. The defect's own images are removed by that model too, with static permittivities, and its cell is lined up with the clean stack at the far atoms. Each binding energy is calculated as a difference from the same line in a gas, and put on an absolute scale by the measured C 1s at 290.91 eV in CH₄ (as given in Huang, J. Chem. Theory Comput., 20, 7990, 2024). A shift uses no measured value. The valence edge of 4H-SiC is its bulk's, at the layer's middle in the clean stack, in each functional's own bands, and a crystal's includes spin–orbit coupling. Its distance from this cell's last filled level is our DFT code's, with r²SCAN's for PBEsol. A measurement from the Fermi level is higher by that level's height over the edge. Against measurements, this study's HSE06 values (r²SCAN's at metals) were off on average by 0.32 eV (28.4%) in 55 shifts of atoms at interfaces or defects (with the right sign in 50 of the 51 of 0.3 eV or more), 0.33 eV (12.1%) in 16 shifts between layers (with the right sign in 16 of the 16 of 0.3 eV or more) and 0.42 eV (42% of a typical shift of 1 eV) in 38 lines counted from another element's or from a metal's Fermi level. Our marks are 25% with nine right signs in ten for each of the first two groups, and 0.5 eV for the third. By those, the first misses. Without GeO₂'s values, whose miss led us to change Ge's PAW file, the first group was 0.29 eV (26.6%) off, and the first misses. 49 more measured values have no calculated one. A measured peak's assignment to a bonding is itself often inferred, and some were measured on another shell, as Ga's and Ge's 3d. As a test of the frozen core, HSE06's shifts between gas molecules were set against all-electron ΔSCF in PySCF: C 1s was, on average over 6 shifts, 0.09 eV (2%) off, mostly too large. Each value is one atom's, in one small model, and atoms of one bonding differ by a few tenths of an eV in a glass. The core is frozen but for the hole."], "members": [{"member": "a dangling bond on C, backed by three Si (a C adatom over a second-layer C) (built at H182), at interface 1: C152, 1.7 Å from the defect's centre, with bonds to four Si and one C", "HSE06": 2.23, "r²SCAN": 2.26, "PBEsol": 2.16}, {"member": "a dangling bond on C, backed by three Si (a C adatom over a second-layer C) (built at H182), at interface 1: C181, 0.0 Å from the defect's centre, with bonds to three Si and one C", "HSE06": 1.7, "r²SCAN": 1.64, "PBEsol": 1.59}, {"member": "a dangling bond on Si, backed by three C (built at H183), 1.1 Å into the 4H-SiC from interface 1: C161, 1.8 Å from the defect's centre, with bonds to four Si", "HSE06": 1.02, "r²SCAN": 0.99, "PBEsol": 0.92}], "agreement": {"margin": 0.1, "all methods": {"on_each_member's_sign": {"agree": 3, "disagree": 0}, "on_each_pair's_order": {"agree": 3, "disagree": 0}}, "r²SCAN against HSE06": {"on_each_member's_sign": {"agree": 3, "disagree": 0}, "on_each_pair's_order": {"agree": 3, "disagree": 0}, "mean_difference": -0.02, "mean_absolute_difference_as_percent_of_the_mean_size": 2.4, "mean_absolute_difference_in_changes_between_members_as_percent_of_their_mean_size": 7.4}, "PBEsol against HSE06": {"on_each_member's_sign": {"agree": 3, "disagree": 0}, "on_each_pair's_order": {"agree": 3, "disagree": 0}, "mean_difference": -0.0933, "mean_absolute_difference_as_percent_of_the_mean_size": 5.7, "mean_absolute_difference_in_changes_between_members_as_percent_of_their_mean_size": 3.3}}}, {"quantity": "the change that the defect makes in an atom's C 1s binding energy, in eV, with the defect in charge −1", "methods_and_checks": ["XPS binding energies by ΔSCF in VASP 6.6.1, with plane waves to 420 eV and PAW potentials, in the screened hybrid HSE06, the meta-GGA r²SCAN and the GGA PBEsol, each self-consistent. A binding energy is the total energy with one core electron taken from one atom, less the ground state's, with the atoms held. The valence electrons relax about the hole. The hole is spherical and has no spin, and the other core electrons are frozen, so there are no multiplets, spin–orbit splittings, satellites or widths. The structures were relaxed beforehand in our DFT code's HSE06. The runs have the one k-point (¼, ¼, ¼). The electron leaves the cell, and the hole's periodic images are removed by this study's own solution of Komsa and Pasquarello's model, with the layers' calculated optical permittivities. That leaves a lone hole at its nearest interface, with the thick layer on each side going on for ever, and with any layer of under 8.5 Å between them as it is. No layer has free carriers. The defect has the lowest form that a search found near its site, from starts that were built by rule or proposed by learned potentials. It's named as it was built, and its bonds show what it became. Only a few of the added and near atoms have a hole. Most near ones were picked for a bond to an added atom or for the largest change of their potential in our DFT code, so they aren't typical. Each charge has the spin that a search for lower electronic states found in our DFT code, and keeps it with the hole. Of the charges that stayed at the defect, those given are up to three that HSE06 has lowest as the Fermi level crosses the gap of 4H-SiC, with the one at its top, and the neutral one of a bare O vacancy. None under −4 was tried, and those over +4 only for some impurities and added protons. The defect's own images are removed by that model too, with static permittivities, and its cell is lined up with the clean stack at the far atoms. Each binding energy is calculated as a difference from the same line in a gas, and put on an absolute scale by the measured C 1s at 290.91 eV in CH₄ (as given in Huang, J. Chem. Theory Comput., 20, 7990, 2024). A shift uses no measured value. The valence edge of 4H-SiC is its bulk's, at the layer's middle in the clean stack, in each functional's own bands, and a crystal's includes spin–orbit coupling. Its distance from this cell's last filled level is our DFT code's, with r²SCAN's for PBEsol. A measurement from the Fermi level is higher by that level's height over the edge. Against measurements, this study's HSE06 values (r²SCAN's at metals) were off on average by 0.32 eV (28.4%) in 55 shifts of atoms at interfaces or defects (with the right sign in 50 of the 51 of 0.3 eV or more), 0.33 eV (12.1%) in 16 shifts between layers (with the right sign in 16 of the 16 of 0.3 eV or more) and 0.42 eV (42% of a typical shift of 1 eV) in 38 lines counted from another element's or from a metal's Fermi level. Our marks are 25% with nine right signs in ten for each of the first two groups, and 0.5 eV for the third. By those, the first misses. Without GeO₂'s values, whose miss led us to change Ge's PAW file, the first group was 0.29 eV (26.6%) off, and the first misses. 49 more measured values have no calculated one. A measured peak's assignment to a bonding is itself often inferred, and some were measured on another shell, as Ga's and Ge's 3d. As a test of the frozen core, HSE06's shifts between gas molecules were set against all-electron ΔSCF in PySCF: C 1s was, on average over 6 shifts, 0.09 eV (2%) off, mostly too large. Each value is one atom's, in one small model, and atoms of one bonding differ by a few tenths of an eV in a glass. The core is frozen but for the hole."], "members": [{"member": "a dangling bond on C, backed by three Si (built at H184), 0.9 Å into the 4H-SiC from interface 2: C3, 0.0 Å from the defect's centre, with bonds to three Si", "HSE06": -2.31, "r²SCAN": -2.3, "PBEsol": -2.09}, {"member": "a dangling bond on Si, backed by three C (built at H183), 0.5 Å into the 4H-SiC from interface 1: C161, 2.0 Å from the defect's centre, with bonds to four Si", "HSE06": -0.99, "r²SCAN": -0.97, "PBEsol": -0.89}], "agreement": {"margin": 0.1, "all methods": {"on_each_member's_sign": {"agree": 2, "disagree": 0}, "on_each_pair's_order": {"agree": 1, "disagree": 0}}, "r²SCAN against HSE06": {"on_each_member's_sign": {"agree": 2, "disagree": 0}, "on_each_pair's_order": {"agree": 1, "disagree": 0}, "mean_difference": 0.015, "mean_absolute_difference_as_percent_of_the_mean_size": 0.9, "mean_absolute_difference_in_changes_between_members_as_percent_of_their_mean_size": 0.8}, "PBEsol against HSE06": {"on_each_member's_sign": {"agree": 2, "disagree": 0}, "on_each_pair's_order": {"agree": 1, "disagree": 0}, "mean_difference": 0.16, "mean_absolute_difference_as_percent_of_the_mean_size": 9.7, "mean_absolute_difference_in_changes_between_members_as_percent_of_their_mean_size": 9.1}}}, {"quantity": "the change that the defect makes in an atom's Si 2p binding energy, in eV, with the defect in charge −1", "methods_and_checks": ["XPS binding energies by ΔSCF in VASP 6.6.1, with plane waves to 420 eV and PAW potentials, in the screened hybrid HSE06, the meta-GGA r²SCAN and the GGA PBEsol, each self-consistent. A binding energy is the total energy with one core electron taken from one atom, less the ground state's, with the atoms held. The valence electrons relax about the hole. The hole is spherical and has no spin, and the other core electrons are frozen, so there are no multiplets, spin–orbit splittings, satellites or widths. The structures were relaxed beforehand in our DFT code's HSE06. The runs have the one k-point (¼, ¼, ¼). The electron leaves the cell, and the hole's periodic images are removed by this study's own solution of Komsa and Pasquarello's model, with the layers' calculated optical permittivities. That leaves a lone hole at its nearest interface, with the thick layer on each side going on for ever, and with any layer of under 8.5 Å between them as it is. No layer has free carriers. The defect has the lowest form that a search found near its site, from starts that were built by rule or proposed by learned potentials. It's named as it was built, and its bonds show what it became. Only a few of the added and near atoms have a hole. Most near ones were picked for a bond to an added atom or for the largest change of their potential in our DFT code, so they aren't typical. Each charge has the spin that a search for lower electronic states found in our DFT code, and keeps it with the hole. Of the charges that stayed at the defect, those given are up to three that HSE06 has lowest as the Fermi level crosses the gap of 4H-SiC, with the one at its top, and the neutral one of a bare O vacancy. None under −4 was tried, and those over +4 only for some impurities and added protons. The defect's own images are removed by that model too, with static permittivities, and its cell is lined up with the clean stack at the far atoms. Each binding energy is calculated as a difference from the same line in a gas, and put on an absolute scale by the measured Si 2p at 107.3 eV in SiH₄ (as given in Ozaki, arXiv:1607.05544, 2016). A shift uses no measured value. The valence edge of 4H-SiC is its bulk's, at the layer's middle in the clean stack, in each functional's own bands, and a crystal's includes spin–orbit coupling. Its distance from this cell's last filled level is our DFT code's, with r²SCAN's for PBEsol. A measurement from the Fermi level is higher by that level's height over the edge. Against measurements, this study's HSE06 values (r²SCAN's at metals) were off on average by 0.32 eV (28.4%) in 55 shifts of atoms at interfaces or defects (with the right sign in 50 of the 51 of 0.3 eV or more), 0.33 eV (12.1%) in 16 shifts between layers (with the right sign in 16 of the 16 of 0.3 eV or more) and 0.42 eV (42% of a typical shift of 1 eV) in 38 lines counted from another element's or from a metal's Fermi level. Our marks are 25% with nine right signs in ten for each of the first two groups, and 0.5 eV for the third. By those, the first misses. Without GeO₂'s values, whose miss led us to change Ge's PAW file, the first group was 0.29 eV (26.6%) off, and the first misses. 49 more measured values have no calculated one. A measured peak's assignment to a bonding is itself often inferred, and some were measured on another shell, as Ga's and Ge's 3d. Of the shifts in the first two groups, Si's 36 were 0.20 eV (10.8%) off. As a test of the frozen core, HSE06's shifts between gas molecules were set against all-electron ΔSCF in PySCF: Si 2p was, on average over 5 shifts, 0.26 eV (12%) too large. Each value is one atom's, in one small model, and atoms of one bonding differ by a few tenths of an eV in a glass. The core is frozen but for the hole."], "members": [{"member": "a dangling bond on C, backed by three Si (built at H184), 0.9 Å into the 4H-SiC from interface 2: Si17, 1.8 Å from the defect's centre, with bonds to four C", "HSE06": -0.95, "r²SCAN": -0.94, "PBEsol": -0.87}, {"member": "a dangling bond on Si, backed by three C (built at H183), 0.5 Å into the 4H-SiC from interface 1: Si177, 0.0 Å from the defect's centre, with bonds to three C", "HSE06": -2.09, "r²SCAN": -2.11, "PBEsol": -1.86}], "agreement": {"margin": 0.1, "all methods": {"on_each_member's_sign": {"agree": 2, "disagree": 0}, "on_each_pair's_order": {"agree": 1, "disagree": 0}}, "r²SCAN against HSE06": {"on_each_member's_sign": {"agree": 2, "disagree": 0}, "on_each_pair's_order": {"agree": 1, "disagree": 0}, "mean_difference": -0.005, "mean_absolute_difference_as_percent_of_the_mean_size": 1.0, "mean_absolute_difference_in_changes_between_members_as_percent_of_their_mean_size": 2.6}, "PBEsol against HSE06": {"on_each_member's_sign": {"agree": 2, "disagree": 0}, "on_each_pair's_order": {"agree": 1, "disagree": 0}, "mean_difference": 0.155, "mean_absolute_difference_as_percent_of_the_mean_size": 10.2, "mean_absolute_difference_in_changes_between_members_as_percent_of_their_mean_size": 13.2}}}, {"quantity": "the change that the defect makes in an atom's Si 2p binding energy, in eV, with the defect in charge 0", "methods_and_checks": ["XPS binding energies by ΔSCF in VASP 6.6.1, with plane waves to 420 eV and PAW potentials, in the screened hybrid HSE06, the meta-GGA r²SCAN and the GGA PBEsol, each self-consistent. A binding energy is the total energy with one core electron taken from one atom, less the ground state's, with the atoms held. The valence electrons relax about the hole. The hole is spherical and has no spin, and the other core electrons are frozen, so there are no multiplets, spin–orbit splittings, satellites or widths. The structures were relaxed beforehand in our DFT code's HSE06. The runs have the one k-point (¼, ¼, ¼). The electron leaves the cell, and the hole's periodic images are removed by this study's own solution of Komsa and Pasquarello's model, with the layers' calculated optical permittivities. That leaves a lone hole at its nearest interface, with the thick layer on each side going on for ever, and with any layer of under 8.5 Å between them as it is. No layer has free carriers. The defect has the lowest form that a search found near its site, from starts that were built by rule or proposed by learned potentials. It's named as it was built, and its bonds show what it became. Only a few of the added and near atoms have a hole. Most near ones were picked for a bond to an added atom or for the largest change of their potential in our DFT code, so they aren't typical. Each charge has the spin that a search for lower electronic states found in our DFT code, and keeps it with the hole. Of the charges that stayed at the defect, those given are up to three that HSE06 has lowest as the Fermi level crosses the gap of 4H-SiC, with the one at its top, and the neutral one of a bare O vacancy. None under −4 was tried, and those over +4 only for some impurities and added protons. The defect's own images are removed by that model too, with static permittivities, and its cell is lined up with the clean stack at the far atoms. Each binding energy is calculated as a difference from the same line in a gas, and put on an absolute scale by the measured Si 2p at 107.3 eV in SiH₄ (as given in Ozaki, arXiv:1607.05544, 2016). A shift uses no measured value. The valence edge of 4H-SiC is its bulk's, at the layer's middle in the clean stack, in each functional's own bands, and a crystal's includes spin–orbit coupling. Its distance from this cell's last filled level is our DFT code's, with r²SCAN's for PBEsol. A measurement from the Fermi level is higher by that level's height over the edge. Against measurements, this study's HSE06 values (r²SCAN's at metals) were off on average by 0.32 eV (28.4%) in 55 shifts of atoms at interfaces or defects (with the right sign in 50 of the 51 of 0.3 eV or more), 0.33 eV (12.1%) in 16 shifts between layers (with the right sign in 16 of the 16 of 0.3 eV or more) and 0.42 eV (42% of a typical shift of 1 eV) in 38 lines counted from another element's or from a metal's Fermi level. Our marks are 25% with nine right signs in ten for each of the first two groups, and 0.5 eV for the third. By those, the first misses. Without GeO₂'s values, whose miss led us to change Ge's PAW file, the first group was 0.29 eV (26.6%) off, and the first misses. 49 more measured values have no calculated one. A measured peak's assignment to a bonding is itself often inferred, and some were measured on another shell, as Ga's and Ge's 3d. Of the shifts in the first two groups, Si's 36 were 0.20 eV (10.8%) off. As a test of the frozen core, HSE06's shifts between gas molecules were set against all-electron ΔSCF in PySCF: Si 2p was, on average over 5 shifts, 0.26 eV (12%) too large. Each value is one atom's, in one small model, and atoms of one bonding differ by a few tenths of an eV in a glass. The core is frozen but for the hole."], "members": [{"member": "a dangling bond on C, backed by three Si (built at H184), 1.0 Å into the 4H-SiC from interface 2: Si17, 1.8 Å from the defect's centre, with bonds to four C", "HSE06": -0.04, "r²SCAN": -0.06}, {"member": "a dangling bond on Si, backed by three C (built at H183), 0.7 Å into the 4H-SiC from interface 1: Si177, 0.0 Å from the defect's centre, with bonds to three C", "HSE06": -0.1, "r²SCAN": -0.17}], "agreement": {"margin": 0.1, "r²SCAN against HSE06": {"on_each_member's_sign": {"agree": 0, "disagree": 0, "too_close_to_tell": 2}, "on_each_pair's_order": {"agree": 0, "disagree": 0, "too_close_to_tell": 1}, "mean_difference": -0.045, "mean_absolute_difference_as_percent_of_the_mean_size": null, "mean_absolute_difference_in_changes_between_members_as_percent_of_their_mean_size": null}}}]}